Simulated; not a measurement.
{"formula": "AcMoO3", "space_group": "Imma", "property": "electric field gradients and quadrupole couplings", "method": {"name": "r²SCAN+U (U = 2.7 eV on Mo)", "program": "dft", "known_error": "In our tests on 74 crystals, none a known magnet or with a U, 83 quadrupole couplings lay typically 10% from the measured ones, but small ones can be far off, and in four salts with nearly degenerate d orbitals Fe's Mössbauer splittings were mostly 1.6 to 3 times too large."}, "notes": ["The gradients are for atoms at rest. Vzz is the tensor's principal value of largest size. A coupling is the size of eQVzz/h, for the isotope's tabulated quadrupole moment Q (Stone, IAEA, INDC(NDS)-0833, 2021). A site's number counts its element's sites in the structure's order.", "We haven't compared a gradient at Ac with measurement, so the known error doesn't cover it.", "The gradients are those of the magnetic state, whose order, uneven filling of the orbitals or slight distortion can give a site a gradient or an asymmetry that the structure's symmetry forbids. Where it makes a site's atoms differ, the largest is given. An NQR line leaves out the hyperfine field of that order, which would split it.", "The values leave out spin–orbit coupling.", "The remaining notes are on the crystal's structure and ground state.", "The gap in r²SCAN+U may be too narrow, but a U on Mo or W can also open a gap in a crystal that is really a metal.", "r²SCAN+U can choose the wrong magnetic order, or give one to a crystal that really has none."], "caution": "Some of these results are doubtful; see the notes after them.", "structure": {"cell": {"a": 5.772, "b": 8.23, "c": 5.904}, "sites": [["Ac", "4e", 0, 0.25, 0.4894], ["Mo", "4a", 0, 0, 0], ["O", "4e", 0, 0.25, 0.9109], ["O", "8g", 0.25, 0.0524, 0.25]], "relaxed_in": "r²SCAN+U (U = 2.7 eV on Mo)", "starting_structure": "a calculated one from the Alexandria database"}, "values": {"sites": {"Ac": {"Vzz_1e21_V_per_m2": -26.4, "asymmetry": 0.87}, "Mo": {"Vzz_1e21_V_per_m2": -1.45, "asymmetry": 0.04, "isotope": "95Mo", "quadrupole_coupling_size_MHz": 0.77, "highest_NQR_line_MHz": 0.231}, "O1": {"Vzz_1e21_V_per_m2": 4.29, "asymmetry": 0.51, "Vzz_axis": "along b", "isotope": "17O", "quadrupole_coupling_size_MHz": 2.66, "highest_NQR_line_MHz": 0.762}, "O2": {"Vzz_1e21_V_per_m2": 3.81, "asymmetry": 0.07, "Vzz_axis": "at 13° to its shortest bond (to Mo)", "isotope": "17O", "quadrupole_coupling_size_MHz": 2.36, "highest_NQR_line_MHz": 0.707}}}, "ground_state": {"method": "r²SCAN+U", "program": "dft", "energy_above_hull_meV_per_atom": 9, "magnetic_order": "antiferromagnetic"}, "notes_on_the_results": {"notes": ["By Löwdin's projections, O1's p orbital along the axis of Vzz holds 1.59 electrons, and the two across it 1.69 each on average; O2's p orbital along the axis of Vzz holds 1.59 electrons, and the two across it 1.68 each on average. These counts move charge from anions to cations, so they compare only between sites with like neighbours, and to about 0.03 electron. In our tests an imbalance of under 0.2 electron followed the gradient poorly.", "Where the asymmetry is near 1, Vzz's sign and axis say little.", "The remaining notes are on the crystal's structure and ground state.", "The crystal lies 9 meV per atom above another structure of this formula, one built by analogy in space group Pnma."]}, "run_times": {"this_property": ["r²SCAN+U single point with electric field gradients (10 atoms, 300 k-points, spin-polarised): 29 s on 16 vCPUs (Intel Xeon).", "r²SCAN+U single point (10 atoms, 300 k-points, spin-polarised): 38 s on 16 vCPUs (Intel Xeon).", "Together these used 18 vCPU-minutes."]}}